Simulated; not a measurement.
{"formula": "Y2Co3Ge", "space_group": "P6_3/mmc", "property": "magnetic ordering temperature, exchange couplings and magnons", "method": {"name": "r²SCAN linear response, with a classical Monte Carlo", "program": "The DFT code and UppASD 6.0.2"}, "notes": ["The spins are turned slightly, with all the electrons free to relax, and the energy is mapped on E = −Σ J e·e over pairs of unit vectors, so a positive J favours parallel spins.", "The Curie–Weiss temperature is much rougher than an ordering temperature, and can have the wrong sign where couplings compete.", "A coupling's neighbours are the number of such pairs that an atom of its first site has, on average.", "The remaining notes are on the crystal's structure and ground state.", "r²SCAN puts the magnetic metals Cr, Fe and Co too low in energy beside many of their compounds, so one that has been made can seem unstable, most of all where that element is among its competing phases.", "r²SCAN can give a metal moments that are too large, or that the real one lacks, and can choose the wrong order."], "caution": "Some of these results are doubtful; see the notes after them.", "structure": {"cell": {"a": 5.149, "c": 8.592}, "sites": [["Y", "4f", "1/3", "2/3", 0.0694], ["Co", "6h", 0.8252, 0.6504, 0.25], ["Ge", "2a", 0, 0, 0]], "relaxed_in": "r²SCAN", "starting_structure": "a calculated one from the Alexandria database"}, "values": {"curie_temperature_K": 558, "mean_field_temperature_K": 1260, "curie_weiss_temperature_K": 1260, "model_keeps_the_order": true, "magnon_bandwidth_meV": 867, "spin_wave_stiffness_meV_Å2": 441, "exchange_stiffness_pJ_per_m": 6.3, "mean_spins_with_what_they_induce_μB": {"Co": 1.18}, "chief_couplings": [{"pair": "Co–Co", "distance_Å": 2.45, "neighbours": 2, "J_meV": 115.9}, {"pair": "Co–Co", "distance_Å": 2.7, "neighbours": 2, "J_meV": 45.7}, {"pair": "Co–Co", "distance_Å": 4.46, "neighbours": 4, "J_meV": -5.1}, {"pair": "Co–Co", "distance_Å": 4.57, "neighbours": 4, "J_meV": 1.6}, {"pair": "Co–Co", "distance_Å": 5.15, "neighbours": 4, "J_meV": 1.9}, {"pair": "Co–Co", "distance_Å": 5.15, "neighbours": 2, "J_meV": 0.8}, {"pair": "Co–Co", "distance_Å": 5.31, "neighbours": 2, "J_meV": 6.1}]}, "ground_state": {"method": "r²SCAN", "program": "dft", "energy_above_hull_meV_per_atom": 129, "magnetic_order": "ferromagnetic"}, "notes_on_the_results": {"notes": ["In this calculation it is a metal. The moment on Y (0.45 μB) counts as induced, and not as a spin. Induced moments are by Hirshfeld's partitioning.", "All of one atom's couplings add up to: Co +325 meV. The model fades them out between 12 and 24 Å, and each sum is of the faded ones, though the chief couplings are given whole.", "In the model this order is stable against every small turn, so no spiral, canting or other order lies lower.", "Moments this small change their size as they turn, which the model leaves out, so the temperatures may be wrong by a factor of two or more.", "The magnons are from linear spin-wave theory without anisotropy. Their stiffness is the geometric mean of three principal values that run from 210 to 640 meV Å². The higher magnons would be broadened by the electrons' spin flips. The model holds these small moments at a fixed size, so its magnons may be far off.", "The response is on a k-mesh of 600 points, with a smearing of 0.1 eV.", "A metal's distant couplings converge slowly. In our test on 142 metals of up to 16 atoms, by the force theorem, a k-mesh 1.5 times as fine, with the couplings faded out by 36 Å, changed the mean-field temperature by a median 1%. It changed those stiffnesses and magnon speeds that we would give as values by a median 3%, and one in ten by over 14%, and it reversed the order's stability against small turns in 9 of the metals."]}, "run_times": {"this_property": ["r²SCAN single point (12 atoms, 108 k-points, spin-polarised, light settings): 16 s on 4 vCPUs (Intel Xeon).", "r²SCAN single point with exchange couplings (12 atoms, 600 k-points, spin-polarised): 2.8 min on 16 vCPUs (Intel Xeon).", "UppASD, classical Heisenberg Monte Carlo temperature scan with the model's ground state and spin waves (6 spins and 5,262 couplings per cell, supercells of some thousands of spins): 6.3 min on 4 vCPUs (AMD EPYC).", "Together these used 71 vCPU-minutes."]}}